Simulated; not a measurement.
{"formula": "Ag8TiS6", "space_group": "Pna2_1", "property": "spin–orbit splittings at the band edges", "method": {"name": "r²SCAN with spin–orbit coupling", "program": "dft", "known_error": "In our tests on 11 semiconductors with no atom heavier than tellurium, r²SCAN's split-off energies were typically 5% under the measured ones (in Carrier and Wei, arXiv:cond-mat/0403409), while its gaps are usually too narrow, and its spin splittings have had only one test against measurement (Sakano et al., arXiv:1205.3005)."}, "notes": ["The bands, and so the gap, were made self-consistent with spin–orbit coupling, with no atom moved.", "Coordinates of k are in the reciprocal axes of the conventional cell.", "The remaining notes are on the crystal's structure and ground state.", "r²SCAN puts Cu's and Ag's filled d levels too high, so such a compound's gap is typically 0.6 to 1.1 eV too narrow, and can close."], "caution": "The crystal's structure or ground state is in some doubt; see the notes after the results.", "values": {"r²SCAN_gap_without_the_coupling_eV": 0.95, "r²SCAN_gap_with_the_coupling_eV": 0.91, "valence_top_at": "near k = (0.33, 0, 0)", "conduction_bottom_at": "Γ", "valence_spin_splitting_meV": 39, "valence_spin_splitting_coefficient_α_eV_Å": 0.32, "conduction_spin_splitting_meV": 0, "conduction_spin_splitting_coefficient_α_eV_Å": "under 0.05"}, "structure": {"cell": {"a": 15.195, "b": 7.483, "c": 10.641}, "sites": [["Ag", "4a", 0.0153, 0.0061, 0], ["Ag", "4a", 0.0464, 0.2232, 0.2279], ["Ag", "4a", 0.0847, 0.6079, 0.5602], ["Ag", "4a", 0.0895, 0.5673, 0.9076], ["Ag", "4a", 0.1268, 0.2295, 0.7587], ["Ag", "4a", 0.2281, 1.0107, 0.9452], ["Ag", "4a", 0.2282, 0.8816, 0.5591], ["Ag", "4a", 0.2377, 0.5537, 0.7284], ["Ti", "4a", 0.1251, 0.7412, 0.2327], ["S", "4a", 0.0024, 0.7176, 0.1099], ["S", "4a", 0.1272, -0.0155, 0.3631], ["S", "4a", 0.1241, 0.8027, 0.7478], ["S", "4a", 0.1192, 0.2623, -0.0038], ["S", "4a", 0.121, 0.4856, 0.347], ["S", "4a", 0.2448, 0.7399, 0.1023]], "relaxed_in": "r²SCAN", "starting_structure": "a measured one from the Crystallography Open Database"}, "ground_state": {"method": "r²SCAN", "program": "dft", "energy_above_hull_meV_per_atom": 4, "magnetic_order": "none"}, "notes_on_the_results": {"notes": ["Without the coupling, neither edge is a threefold level that lies clear of the other bands, so no split-off energy is given.", "Spins at the valence edge: the band's two branches lie 39 meV apart. The edge lies 0.069 Å⁻¹ from the zone-boundary point k = (0.5, 0, 0), where time reversal makes them meet, and 11 meV higher than the band there. Near that point they part by 2αk, with a linear coefficient α of 0.32 eV Å along [1 0 0], 0.22 along [0 0 1], and next to nothing at right angles to both. The spins keep mostly to one axis, along [0 1 0]. Their component along it makes up 100% of their squared length, with each direction of k weighted by its splitting squared. But the spin–orbit field that splits the branches keeps less to one axis than the spins do, since they follow it more fully along some axes than along others. The field's share, which is the largest α² over the sum of α² along α's three principal axes, is 67%, and counts as the overall share. Rashba's pattern makes up 50% of the spins' squared length, with the same weights.", "Spins at the conduction edge: the band's two branches lie within 1 meV of each other. Near Γ they have no splitting that is linear in k, or one with a coefficient under 0.05 eV Å.", "The remaining notes are on the crystal's structure and ground state.", "The crystal's relaxation moved far from the starting structure."]}, "run_times": {"this_property": ["r²SCAN+SOC single point with band energies (60 atoms, 12 k-points, with a search for the band edges over many further k-points): 26 min on 16 vCPUs (AMD EPYC)."]}}